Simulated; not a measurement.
{"formula": "Cu2MgTiS4", "space_group": "I-42m", "property": "point defect", "of": {"defect": "Cu vacancy"}, "method": {"name": "HSE06 supercell at one k-point, with the atoms held where r²SCAN left them after a search in PBEsol, and corrected for its size", "program": "VASP 6.6.1, with our DFT code for the band gap and the permittivities, and pydefect 0.10.1 for the correction"}, "notes": ["Charges from +1 to −1 were calculated, in a supercell of 48 atoms whose images lie 10.1 Å apart. There, at one mean-value k-point, away from Γ, VASP relaxed six defect structures with PBEsol, and then, with r²SCAN, the best at each charge that the defect held. A relaxation stops, often at its first step in the second functional, once it is predicted to gain under 4 meV more in the first or 8 meV in the second, and that gain is counted. One that runs out of steps may have up to 50 meV left. The size correction (after Kumagai and Oba) uses a static permittivity of 11.0 to 13.0 by axis.", "A shallow level's depth isn't the hybrid's own, since the model takes its mass and permittivity from the study in r²SCAN.", "The remaining notes are on the crystal's structure and ground state.", "r²SCAN puts Cu's and Ag's filled d levels too high, so such a compound's gap is typically 0.6 to 1.1 eV too narrow, and can close."], "caution": "Some of these results are doubtful; see the notes after them.", "structure": {"cell": {"a": 5.466, "c": 10.481}, "sites": [["Cu", "4d", 0, 0.5, 0.25], ["Mg", "2a", 0, 0, 0], ["Ti", "2b", 0, 0, 0.5], ["S", "8i", 0.2373, 0.2373, 0.3694]], "relaxed_in": "r²SCAN", "starting_structure": "a calculated one from the Alexandria database"}, "values": {"host_band_gap_eV": 1.95, "stable_charges": [0, -1], "transition_levels": [{"charges": "0/-1", "above_valence_band_eV": 0.16, "below_conduction_band_eV": 1.79, "kind": "shallow acceptor"}]}, "ground_state": {"method": "r²SCAN", "program": "our DFT code", "energy_above_hull_meV_per_atom": 45, "magnetic_order": "none"}, "notes_on_the_results": {"notes": ["VASP then ran HSE06 on two of the defect's structures and on the perfect cell, with the atoms held. Those are the states that were stable in r²SCAN or might become so, and the hybrid hasn't tested any other charge. The valence-band top is the perfect cell's highest level, moved by r²SCAN's step from its k-point to the true top, and the gap of 1.9 eV is HSE06's by our DFT code.", "As the Fermi level rises through the gap, the defect's charge goes from 0 to −1. (0/−1) is shallow: no deeper state of its hole was found, and a hydrogen-like model with a calculated band mass of 1.6 free-electron masses binds it by roughly 0.16 eV. No positive state was found to be stable in the gap.", "Counting from the valence-band top, the study from r²SCAN's energies, in the same gap, has (0/−1) shallow, about 0.16 eV from the valence-band top by a hydrogen-like model.", "At a charge of −1, its 4 nearest S (at first 2.30 Å away) move by under 0.05 Å on average.", "In HSE06 some of the charge is in a band at a charge of 0, so that state is left out.", "These further numbers aren't settled. A state at a charge of 0 isn't counted, since some of the charge is in a band. If it is counted, then by HSE06's own states, at 0 and −1, (0/−1) lies 0.18 eV above the valence-band top. The energy of so spread a hole depends on the cell. At its one k-point, the perfect crystal's highest filled level lies 0.10 eV below the valence-band top, and the hole gains up to 0.14 eV by exchange with itself."], "on_the_method": {"known_error": "This sort of defect wasn't checked systematically, but donors' levels deeper than 0.1 eV were 0.3 eV from measured ones on average, and anion vacancies' 0.5 eV."}}, "run_times": {"this_property": ["Our DFT code, r²SCAN single point (8 atoms, 75 k-points): 9 s on 4 vCPUs (Intel Xeon).", "Our DFT code, HSE06 single point with band energies (8 atoms, 5×5×5 k-mesh, bands at 4 k-points): 45 s on 16 vCPUs (AMD EPYC).", "Our DFT code, r²SCAN single point with band energies (8 atoms, 147 k-points, bands at 4 k-points): 10 s on 4 vCPUs (Intel Xeon).", "Our DFT code, r²SCAN DFPT Γ-point phonons, permittivity and Born charges with their ground state (8 atoms, 147 k-points, further k-points of its own for the field's response): 55 s on 16 vCPUs (Intel Xeon).", "pydefect, finite-size charge corrections, 6 runs: 2 to 3 s each on 4 vCPUs (AMD EPYC), summing to 13 s.", "Its runs, timed or not, include those on the perfect crystal, and the semilocal search for the defect's structures."]}}